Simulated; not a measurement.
{"formula": "Hf4ZrMnSb2", "space_group": "I4/mcm", "property": "Bader charges", "method": {"name": "r²SCAN, with Bader's analysis of the density", "program": "our DFT code", "known_error": "In our tests on over 100 crystals, our DFT code's and VASP's mean charges of an element differed by 0.01 e in the median, and by about 0.3 e at most, in perchlorates, where our DFT code's match a calculation with all the electrons."}, "notes": ["A Bader charge is not an oxidation state: in a salt it's usually smaller, and in an alloy it also counts how the atoms share the space.", "Our own script averages the atoms' charges, and gives any maximum of the density on a bond between two like atoms of a non-metal or metalloid to those atoms.", "Electrons between the atoms, as in an electride, count as an atom's unless the density has a maximum there.", "The values leave out spin–orbit coupling.", "The remaining notes are on the crystal's structure and ground state.", "r²SCAN can give a metal moments that are too large, or that the real one lacks, and can choose the wrong order."], "structure": {"cell": {"a": 10.998, "c": 5.511}, "sites": [["Hf", "16k", 0.0724, 0.2042, 0], ["Zr", "4b", 0, 0.5, 0.25], ["Mn", "4a", 0, 0, 0.25], ["Sb", "8h", 0.1645, 0.6645, 0]], "relaxed_in": "r²SCAN", "starting_structure": "a calculated one, made by putting other elements into a structure from the Materials Project or the Crystallography Open Database and relaxing it with the learned potential PET-OMat"}, "values": {"mean_charges_e": {"Hf": 1.05, "Zr": 0.8, "Mn": -1.6, "Sb": -1.7}, "mean_basin_volumes_Å3": {"Hf": 17.4, "Zr": 17.8, "Mn": 19.6, "Sb": 29.9}}, "ground_state": {"method": "r²SCAN", "program": "our DFT code", "energy_above_hull_meV_per_atom": 11, "magnetic_order": "ferromagnetic"}, "run_times": {"this_property": ["Our DFT code, r²SCAN single point with Bader charges (16 atoms, 320 k-points, spin-polarised): 79 s on 16 vCPUs (AMD EPYC)."]}}